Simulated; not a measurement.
{"formula": "Y7SbSe5", "space_group": "Cmcm", "property": "magnetic ground state among collinear orders", "method": {"name": "r²SCAN+rVV10", "program": "dft", "known_error": "On metals with no moment on V to Ni or in an f shell in our tests, it told rightly whether a magnet has a net moment or is an antiferromagnet in 4 of 7, gave moments to 7 of 18 that have no magnetic order, and made weak magnets' moments several times too large. Its competing phases and elements may have used any of our builds. Put on one zero, their energies agreed within 0.13 meV per atom in nine of ten, but about one magnetic run in fifty ended in another state."}, "notes": ["The moments are spins alone, and a site's is that within a sphere whose radius is about 0.4 of its atom's shortest bond.", "A label such as Y2 counts that element's sites, in the structure's order.", "The values with spin–orbit coupling rest on a further run, with no atom moved and the spins started along c. All the others leave it out."], "caution": "Some of these results are doubtful; see the notes after them.", "structure": {"cell": {"a": 4.059, "b": 13.356, "c": 24.026}, "sites": [["Y", "4c", 0, 0.4765, 0.25], ["Y", "8f", 0, 0.0979, 0.6195], ["Y", "8f", 0, 0.1852, 0.1779], ["Y", "8f", 0, 0.3616, 0.537], ["Sb", "4c", 0, 0.8076, 0.25], ["Se", "4a", 0, 0, 0], ["Se", "8f", 0, 0.2762, 0.0712], ["Se", "8f", 0, 0.4523, 0.6412]], "relaxed_in": "r²SCAN+rVV10", "starting_structure": "a calculated one from the Alexandria database"}, "values": {"magnetic_order": "ferromagnetic", "kind_of_order_is_decided_in_this_method": false, "net_moment_μB_per_formula_unit": 0.83, "magnetisation_T": 0.03, "site_moments_μB": {"Y2": 0.04, "Y3": 0.1}, "spin_polarisation_at_fermi_level_percent": -6, "with_spin_orbit": {"net_spin_moment_μB_per_formula_unit": 0.88}, "without_it_on_the_same_k_points": {"net_spin_moment_μB_per_formula_unit": 0.88}, "list_of_orders": [{"order": "parallel spins", "energy_meV_per_magnetic_atom": 0}, {"order": "no moments", "energy_meV_per_magnetic_atom": 14.5}]}, "ground_state": {"method": "r²SCAN+rVV10", "program": "dft", "energy_above_hull_meV_per_atom": 0}, "notes_on_the_results": {"notes": ["By their coarse meshes of k-points, the list's energies can be several meV off.", "The polarisation is averaged over about 0.1 eV, and is negative since it favours the minority spin.", "The magnetic order is undecided, since a rougher run with opposed spins, which are slight within the atomic spheres, ended near or below parallel spins and wasn't followed up. The values are for the lowest of the other states. DFT often gives a metal weak moments that the real one lacks, so this one's may not be real.", "No state is clearly lower than this one, of those found from eight collinear starts. The list's distances and energies, per magnetic atom, are from rougher runs with fewer k-points, on the structure relaxed from parallel spins. With the two compared states relaxed and with the full k-points, the best other state lies 12.8 meV per magnetic atom higher. Most of the moment lies outside the spheres of the atoms that count as magnetic, so these energies aren't couplings between those atoms' spins. One rougher run, whose opposed spins are slight within the atomic spheres, ended 3.6 meV per magnetic atom above parallel spins, and isn't counted among the other states. So parallel spins may lead by less or not at all. The atoms that count as magnetic here are 2/7 of the Y."]}}